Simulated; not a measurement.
{"material": "amorphous SiO₂/largely crystalline HfO₂ with an oxide layer of 75% La and 25% B", "family": "dipole layers between amorphous silica and largely crystalline hafnia", "design": {"dopant": "B", "codopant": "La", "share": 75}, "added_cations_1e14_per_cm2": {"B": 1.81, "La": 5.44}, "method": "Learned potentials made this structure. NEP89 quenched the two films, and PET-MAD relaxed them, and then, with every mass set to 25 u, melted the middle of the stack at 5000 K, held it at 3200 K for 4.5 ps, cooled it to 1400 K in 9 ps and then to 100 K, and relaxed it. r²SCAN at 500 eV (PAW, Γ point, dipole correction) then relaxed it for up to 12 steps, towards 0.12 eV/Å. Atoms tagged 0 stayed where the potentials put them, and those tagged 2 moved as one body. The undoped stacks' and crystalline oxides' values were calculated beforehand in the DFT code, with the same PAW files. A threshold shift is the vacuum step of a blank, which is the same stack with a layer of HfO₂, less this stack's.", "check_against_measurements": "This method missed its check: for six elements, differences between mean shifts were 0.32 V off, where 0.25 was allowed and predicting no change gives 0.44. That supports a large change's direction, and not its size. The other quantities are unchecked.", "limits": "There is no silicon channel, gate metal or fixed charge, and the layer was put at the interface by hand. The potentials have no explicit long-range electrostatics. PET-MAD's energies favour large dipoles more than r²SCAN's do, so it probably exaggerates differences between layers. The slab's free faces can set its gap. The melt's height is fixed by an assumed volume for each oxide, which the added thickness mostly repeats.", "note": "This is one small glass. Its step scatters from glass to glass by 0.6 to 1.2 V, depending on the layer, so only the mean of many is a prediction. A state's shares are as the DFT code divides it among the atoms, and another division would give other shares.", "zero_of_the_shifts": "The blank only adds HfO₂ to HfO₂, which should shift nothing, yet its vacuum step lies 0.26 ± 0.05 V from that of the stack with no layer, for an unknown cause. So the zero of these shifts is unsure by about that much, and those from the blank were mostly more negative than the measured ones.", "threshold_shift_of_all_cells_V": {"mean": -0.609, "standard_error": 0.068, "cells": 127, "mean_from_the_stack_with_no_layer": -0.345}, "r2SCAN": {"vacuum_step_hafnia_less_silica_eV": -0.573, "slab_gap_eV": 4.399, "highest_filled_state_shares": {"Si": 0.0, "O": 0.94, "Hf": 0.02, "La": 0.02, "B": 0.01}, "lowest_empty_state_shares": {"Si": 0.09, "O": 0.56, "Hf": 0.16, "La": 0.19, "B": 0.0}, "threshold_shift_V": -0.823, "largest_force_left_eV_per_angstrom": 0.32, "dopants": {"B": {"effective_coordination_number": 2.96, "oxygen_bond_angstrom": 1.379, "share_of_its_oxygens_on_Si": 0.0, "share_of_its_oxygens_on_Hf": 0.83}, "La": {"effective_coordination_number": 4.76, "oxygen_bond_angstrom": 2.4, "share_of_its_oxygens_on_Si": 0.33, "share_of_its_oxygens_on_Hf": 0.67}}, "Si_O_Si_bridges": 45, "oxygens_on_one_Si": 6, "O_O_bonds": 0}, "structure_from_the_learned_potentials": {"cell_angstrom": [10.5, 10.5, 29.0], "elements": "Si O O Si O O O O O O O O O O Si O O O O Si O Si O Si O O O Si O O Si O Si Si O O O O O Si O O Si Si Si Si Si O O O O O O Si Si O O O Si Si Si Si O O O O O O Si Si O O O O Hf O O Hf Hf O O Hf O O O O O Hf Hf O O Hf Hf O O Hf O O O O O Hf O O O Hf Hf Hf O O Hf O O O Hf O O O O O O O O Hf O Hf Hf Hf Hf O O O O O O O O Hf Hf Hf Hf O O O O O O O O O La O La O O La O La La B O B O La", "tags": "10011111001101001000000010101101100110010001010000011001001111001111100122122122222111111222112121112121222112121222112211221121211122121222111111111111111111111111", "positions_angstrom": [[5.408, 5.06, 9.748], [6.033, 1.217, 6.166], [3.886, 8.082, 8.482], [3.703, 1.798, 13.316], [0.215, 1.74, 12.365], [3.577, 10.414, 16.402], [9.885, 0.649, 9.858], [6.71, 4.17, 10.293], [4.447, 2.524, 7.892], [1.002, 2.716, 5.129], [1.403, 4.142, 11.116], [8.26, 2.138, 11.329], [8.086, 0.843, 7.851], [1.604, 7.872, 9.704], [3.244, 1.565, 8.422], [6.092, 9.52, 7.698], [0.431, 6.554, 11.706], [9.304, 9.105, 7.9], [6.905, 5.936, 5.894], [1.547, 9.244, 5.733], [5.449, 5.414, 8.145], [9.769, 4.477, 8.361], [0.288, 3.91, 7.261], [2.596, 6.413, 5.856], [9.167, 10.247, 12.233], [10.462, 9.365, 5.453], [7.927, 9.518, 10.047], [6.982, 0.121, 6.868], [5.028, 5.803, 13.241], [4.005, 4.305, 10.13], [2.14, 1.703, 5.744], [9.204, 4.584, 11.466], [4.544, 6.769, 12.029], [4.805, 9.402, 8.669], [7.857, 9.764, 5.8], [8.959, 3.36, 9.168], [2.979, 6.659, 11.639], [8.753, 5.523, 7.671], [1.642, 5.239, 5.258], [2.835, 3.395, 10.77], [5.622, 3.816, 5.993], [9.032, 7.354, 5.837], [8.516, 5.862, 6.107], [7.928, 9.31, 11.68], [4.952, 2.414, 6.342], [9.598, 1.13, 11.428], [9.152, 8.893, 6.265], [4.192, 6.049, 5.836], [2.104, 0.169, 5.192], [2.278, 7.878, 5.151], [9.487, 4.816, 5.246], [2.701, 2.075, 9.848], [1.527, 8.889, 12.224], [5.515, 5.344, 6.509], [2.284, 7.912, 8.233], [5.046, 9.666, 10.256], [2.138, 6.531, 7.411], [2.01, 1.713, 7.38], [8.837, 10.296, 8.929], [1.676, 7.603, 11.327], [0.163, 5.192, 10.92], [8.186, 3.558, 10.576], [3.814, 0.082, 8.26], [1.738, 9.137, 7.336], [0.092, 5.43, 9.356], [8.05, 7.836, 12.235], [5.414, 6.394, 10.679], [4.21, 0.434, 12.577], [5.108, 9.771, 11.873], [0.465, 4.179, 5.671], [3.65, 2.209, 5.394], [4.758, 8.314, 12.474], [7.388, 10.081, 23.805], [2.14, 3.07, 23.822], [7.553, 8.153, 19.694], [2.14, 10.074, 23.81], [4.583, 6.567, 23.871], [3.785, 8.4, 16.176], [6.012, 3.07, 22.331], [9.827, 3.074, 23.868], [7.387, 3.077, 23.798], [0.767, 10.075, 22.338], [9.829, 6.577, 23.862], [0.893, 8.576, 18.053], [9.736, 4.404, 17.501], [6.576, 9.987, 20.207], [1.513, 1.266, 18.224], [10.368, 10.385, 18.097], [5.05, 3.272, 18.455], [2.139, 6.577, 23.821], [4.583, 3.064, 23.866], [0.769, 3.076, 22.347], [2.195, 4.627, 19.719], [3.564, 2.751, 19.682], [10.152, 4.824, 22.053], [5.158, 6.559, 18.31], [2.176, 8.322, 21.858], [0.856, 10.088, 20.154], [3.466, 9.94, 19.797], [9.098, 1.264, 18.97], [7.424, 8.324, 21.853], [2.125, 8.416, 19.614], [10.15, 8.326, 22.047], [1.45, 6.5, 20.131], [2.179, 4.827, 21.865], [8.682, 8.325, 23.435], [3.432, 1.317, 23.444], [7.283, 1.227, 19.633], [6.421, 8.101, 17.989], [7.426, 4.832, 21.849], [2.496, 1.083, 19.902], [4.582, 10.067, 23.869], [2.046, 8.071, 15.303], [9.829, 10.075, 23.861], [8.679, 1.325, 23.432], [7.422, 1.325, 21.847], [0.546, 0.229, 16.18], [6.492, 4.902, 17.776], [10.151, 1.328, 22.048], [4.896, 1.318, 22.047], [6.142, 1.586, 18.007], [1.528, 4.684, 17.807], [4.901, 4.821, 22.056], [3.431, 8.317, 23.444], [0.88, 3.211, 20.264], [4.529, 4.72, 14.868], [8.679, 4.824, 23.436], [7.64, 8.692, 16.378], [6.013, 10.07, 22.336], [2.641, 4.64, 14.601], [8.885, 6.696, 19.663], [3.519, 7.789, 18.139], [2.176, 1.329, 21.859], [4.899, 8.318, 22.053], [6.449, 3.065, 20.103], [7.389, 6.576, 23.815], [7.812, 0.07, 15.935], [0.77, 6.575, 22.344], [6.018, 6.571, 22.341], [3.434, 4.818, 23.449], [2.275, 1.5, 16.39], [4.567, 6.289, 16.238], [6.61, 4.435, 15.42], [3.973, 2.777, 16.785], [2.416, 1.461, 14.279], [5.693, 8.918, 15.554], [8.71, 9.118, 18.15], [7.676, 6.388, 16.245], [9.309, 8.153, 15.205], [4.847, 2.584, 14.144], [0.362, 6.746, 16.45], [6.077, 6.757, 20.153], [0.855, 3.603, 13.853], [0.815, 3.043, 16.227], [4.089, 5.058, 19.058], [8.228, 6.231, 13.843], [10.148, 5.442, 14.553], [5.796, 0.912, 15.759], [0.476, 9.706, 14.075], [0.483, 3.959, 17.211], [3.184, 2.891, 12.246], [6.968, 5.236, 16.463], [6.629, 10.108, 12.273], [8.738, 4.583, 19.647]]}, "structure_after_r2SCAN": {"cell_angstrom": [10.5, 10.5, 29.0], "elements": "Si O O Si O O O O O O O O O O Si O O O O Si O Si O Si O O O Si O O Si O Si Si O O O O O Si O O Si Si Si Si Si O O O O O O Si Si O O O Si Si Si Si O O O O O O Si Si O O O O Hf O O Hf Hf O O Hf O O O O O Hf Hf O O Hf Hf O O Hf O O O O O Hf O O O Hf Hf Hf O O Hf O O O Hf O O O O O O O O Hf O Hf Hf Hf Hf O O O O O O O O Hf Hf Hf Hf O O O O O O O O O La O La O O La O La La B O B O La", "tags": "10011111001101001000000010101101100110010001010000011001001111001111100122122122222111111222112121112121222112121222112211221121211122121222111111111111111111111111", "positions_angstrom": [[5.444, 5.075, 9.739], [6.033, 1.217, 6.166], [3.886, 8.082, 8.482], [4.022, 1.736, 13.131], [0.29, 1.726, 12.309], [4.419, 10.365, 16.088], [9.932, 0.676, 9.802], [6.736, 4.171, 10.281], [4.447, 2.524, 7.892], [1.002, 2.716, 5.129], [1.486, 4.124, 11.127], [8.3, 2.134, 11.313], [8.086, 0.843, 7.851], [1.623, 7.868, 9.709], [3.244, 1.565, 8.422], [6.092, 9.52, 7.698], [0.462, 6.534, 11.674], [9.304, 9.105, 7.9], [6.905, 5.936, 5.894], [1.547, 9.244, 5.733], [5.449, 5.414, 8.145], [9.769, 4.477, 8.361], [0.288, 3.91, 7.261], [2.596, 6.413, 5.856], [9.219, 10.278, 12.165], [10.462, 9.365, 5.453], [7.953, 9.56, 10.027], [6.982, 0.121, 6.868], [5.125, 5.658, 13.123], [4.039, 4.313, 10.068], [2.14, 1.703, 5.744], [9.257, 4.566, 11.43], [4.601, 6.709, 12.027], [4.805, 9.402, 8.669], [7.857, 9.764, 5.8], [8.961, 3.351, 9.148], [3.018, 6.653, 11.648], [8.753, 5.523, 7.671], [1.642, 5.239, 5.258], [2.913, 3.398, 10.742], [5.622, 3.816, 5.993], [9.032, 7.354, 5.837], [8.516, 5.862, 6.107], [8.022, 9.286, 11.642], [4.952, 2.414, 6.342], [9.654, 1.149, 11.369], [9.152, 8.893, 6.265], [4.192, 6.049, 5.836], [2.104, 0.169, 5.192], [2.278, 7.878, 5.151], [9.487, 4.816, 5.246], [2.715, 2.067, 9.852], [1.537, 8.872, 12.235], [5.515, 5.344, 6.509], [2.284, 7.912, 8.233], [5.178, 9.561, 10.216], [2.138, 6.531, 7.411], [2.01, 1.713, 7.38], [8.86, 10.314, 8.91], [1.714, 7.598, 11.336], [0.234, 5.155, 10.91], [8.206, 3.556, 10.564], [3.814, 0.082, 8.26], [1.738, 9.137, 7.336], [0.146, 5.383, 9.346], [8.219, 7.807, 12.129], [5.432, 6.419, 10.63], [4.306, 0.397, 12.292], [5.22, 9.665, 11.816], [0.465, 4.179, 5.671], [3.65, 2.209, 5.394], [4.851, 8.251, 12.485], [8.283, 9.836, 23.573], [3.035, 2.824, 23.59], [8.349, 7.965, 19.456], [3.035, 9.829, 23.578], [5.478, 6.322, 23.639], [4.629, 8.311, 16.028], [6.907, 2.825, 22.099], [10.722, 2.828, 23.636], [8.282, 2.832, 23.566], [1.662, 9.83, 22.106], [10.724, 6.332, 23.63], [1.677, 8.336, 17.825], [10.372, 4.161, 17.281], [7.397, 9.777, 19.985], [2.315, 1.05, 18.007], [11.192, 10.15, 17.954], [5.885, 3.058, 18.15], [3.035, 6.332, 23.589], [5.478, 2.819, 23.634], [1.664, 2.831, 22.115], [3.018, 4.402, 19.489], [4.452, 2.478, 19.369], [11.048, 4.579, 21.821], [5.95, 6.352, 18.107], [3.071, 8.077, 21.626], [1.675, 9.861, 19.929], [4.262, 9.727, 19.539], [9.91, 1.064, 18.789], [8.319, 8.079, 21.621], [2.917, 8.186, 19.38], [11.046, 8.081, 21.815], [2.296, 6.268, 19.936], [3.074, 4.582, 21.633], [9.577, 8.08, 23.203], [4.327, 1.072, 23.212], [8.081, 1.003, 19.337], [7.178, 7.918, 17.77], [8.321, 4.587, 21.617], [3.321, 0.884, 19.673], [5.478, 9.822, 23.637], [3.014, 7.864, 15.107], [10.724, 9.83, 23.629], [9.574, 1.08, 23.2], [8.318, 1.08, 21.615], [1.291, 0.023, 16.044], [7.201, 4.691, 17.436], [11.046, 1.083, 21.816], [5.791, 1.073, 21.815], [6.97, 1.378, 17.638], [2.171, 4.482, 17.662], [5.796, 4.576, 21.824], [4.327, 8.072, 23.212], [1.836, 2.891, 20.048], [4.93, 4.551, 14.83], [9.574, 4.579, 23.204], [8.418, 8.499, 16.153], [6.908, 9.825, 22.104], [3.011, 4.721, 14.732], [9.723, 6.573, 19.397], [4.334, 7.604, 17.96], [3.071, 1.084, 21.627], [5.795, 8.073, 21.821], [7.292, 2.84, 19.807], [8.284, 6.331, 23.583], [8.722, -0.179, 15.368], [1.665, 6.33, 22.112], [6.913, 6.326, 22.109], [4.33, 4.573, 23.217], [3.019, 1.342, 16.195], [5.293, 6.152, 16.056], [7.166, 4.359, 15.033], [4.714, 2.795, 16.464], [2.787, 1.396, 14.135], [6.506, 8.822, 15.337], [9.426, 9.035, 17.895], [8.222, 6.282, 15.944], [10.019, 7.923, 14.974], [5.263, 2.422, 13.874], [1.439, 6.49, 15.947], [6.958, 6.483, 19.905], [1.286, 3.43, 13.811], [1.481, 2.815, 16.107], [4.889, 4.833, 18.824], [8.775, 6.138, 13.613], [10.684, 5.254, 14.301], [6.634, 0.761, 15.33], [0.442, 9.895, 14.0], [1.134, 3.755, 17.056], [3.377, 2.918, 12.202], [7.554, 5.101, 16.111], [6.715, 10.028, 12.302], [9.46, 4.456, 19.387]]}, "run_times": ["melt and quench of 2 cells with the learned potential PET-MAD, 64 runs (164 atoms): 2,073 to 5,187 s each on 4 vCPUs (AMD EPYC, Intel Xeon).", "r²SCAN relaxation, 127 runs (164 atoms): 141 to 1,256 s each on 16 vCPUs (AMD EPYC, Intel Xeon).", "HSE06 single point, 4 runs (164 atoms): 614 to 1,033 s each on 16 vCPUs (Intel Xeon)."]}